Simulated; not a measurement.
{"material": "amorphous Hf₆₉Y₁₇Si₉Al₅ oxide", "family": "amorphous high-κ oxides", "design": {"base": "Hf", "second": "Y", "second_percent": 17, "third": "Al", "third_percent": 5, "fourth": "Si", "fourth_percent": 9, "nitrogen": 0}, "nominal_atomic_percent": {"Al": 1.73, "Hf": 23.88, "O": 65.4, "Si": 3.11, "Y": 5.88}, "method": "One cell of this glass, which learned potentials quenched from the melt and DFT then relaxed. One cell's values scatter about the glass's. Springs kept the hot anions from pairing. So fast a quench leaves more disorder than a real glass has, and the composition may really crystallise or unmix. VASP then calculated the cells in r²SCAN+rVV10 at one k-point, without spin. A cell counts as relaxed if no force is over 0.15 eV/Å. A learned potential proposes how the ions follow a strain or a field, and directions in which it slides are pinned. That can leave one cell's modulus a fifth too high. The moduli are Voigt's averages, an upper bound. Neighbours are counted within 1.32 times the cation's usual distance to its three nearest anions, and their means are over the cations. The mean bond length averages each kind of bond's median. The formation energy is from the elements' crystals and molecules, whose runs had their own cutoff and k-meshes, with no correction. The electrons' responses are plain r²SCAN's. The spectrum is of independent electrons on a finer mesh, with the empty bands raised by HSE06's shift. Tauc's line is fitted where α is 30,000 to 200,000 per cm, and no gap is given where it ends well below the cells' lowest transitions. The index is at 633 nm, from ε∞ in a finite field, with that spectrum's dispersion.", "check_against_measurements": {"summary": "Against measurements on dense films and bulk glasses of oxides and oxynitrides, this method's mean error, and its root-mean-square error in a change, were: density 1% low and 5% (45 cases); Young's modulus 18% low and 21% (29 cases); index 1% high and 3% (34 cases); dielectric constant κ 3% low and 37% (76 cases); Tauc gap 13% low and 23% (31 cases, and 1 with no value). Over amorphous materials of all sorts, they were 1% high and 2% for 50 bond lengths, and 1% high and 13% for 53 coordination numbers. No formation energy or thermal conductivity was compared.", "properties": {"density": {"bar": "met", "least_change_taken_as_resolved": "12%"}, "Young's modulus": {"bar": "missed, with an error in a change of 21% (23% among films), against a bar of 11% and 64% for predicting no change", "least_change_taken_as_resolved": "26%"}, "refractive index": {"bar": "missed, with an error in a change of 4.1% among films, against a bar of 3.5% and 19% for predicting no change", "least_change_taken_as_resolved": "7%"}, "dielectric constant κ": {"bar": "missed, with an error in a change of 37% (45% among films), against a bar of 15% and 90% for predicting no change", "least_change_taken_as_resolved": "57%"}, "Tauc gap": {"bar": "missed, with an error in a change of 23%, against a bar of 9% and 39% for predicting no change", "least_change_taken_as_resolved": "26%"}, "mean bond length": {"bar": "missed, with an error in a change of 2.7% among films, against a bar of 2% and 22% for predicting no change", "least_change_taken_as_resolved": "4%"}, "mean coordination number": {"bar": "missed, with an error in a change of 13% (15% among films), against a bar of 10% and 69% for predicting no change", "least_change_taken_as_resolved": "17%"}}}, "atoms_in_the_cell": {"Al": 2, "Hf": 24, "O": 66, "Si": 3, "Y": 6}, "density_g_per_cm3": 7.898, "youngs_modulus_gpa": 156.399, "mean_coordination": 6.029, "mean_bond_length_angstrom": 2.101, "formation_energy_ev_per_atom": -3.685, "static_dielectric_constant": 15.568, "refractive_index": 2.005, "tauc_gap_ev": 5.662, "bulk_modulus_gpa": 120.78, "shear_modulus_gpa": 60.895, "electronic_dielectric_constant": 3.912, "hse06_gap_between_levels_at_gamma_ev": 5.42, "failures": [], "structure_from_the_learned_potential": {"cubic_cell_side_angstrom": 10.822, "positions_angstrom": {"Al": [[6.378, 8.649, 5.947], [9.769, 3.815, 10.097]], "Hf": [[7.752, 3.849, 7.889], [2.087, 4.7, 9.896], [0.945, 1.958, 4.332], [1.517, 7.094, 7.186], [8.75, 10.623, 4.247], [4.35, 10.603, 4.061], [6.466, 8.681, 9.769], [3.799, 6.81, 4.251], [6.34, 8.044, 2.571], [2.873, 2.301, 1.699], [4.517, 2.75, 8.453], [9.644, 9.355, 1.375], [9.802, 1.876, 1.638], [6.338, 0.876, 6.557], [9.54, 6.739, 9.887], [0.854, 0.786, 9.879], [4.77, 6.397, 7.963], [0.881, 3.285, 7.316], [4.295, 10.552, 0.516], [9.409, 7.433, 4.302], [8.388, 0.598, 9.509], [1.214, 9.494, 4.543], [7.907, 5.156, 1.829], [2.058, 8.415, 10.259]], "O": [[3.379, 6.51, 6.295], [9.2, 3.765, 1.093], [7.224, 10.167, 8.472], [4.216, 0.828, 2.279], [3.053, 4.034, 0.79], [3.028, 3.073, 7.097], [10.082, 10.723, 8.715], [1.901, 10.091, 9.1], [4.819, 1.94, 10.629], [2.97, 9.169, 0.944], [7.441, 1.671, 0.203], [6.321, 3.439, 9.371], [4.567, 7.023, 2.394], [0.512, 1.69, 6.254], [0.215, 8.277, 3.015], [2.947, 7.648, 8.557], [10.275, 5.567, 3.478], [3.103, 8.771, 4.055], [7.882, 1.554, 5.016], [8.682, 0.359, 2.299], [7.5, 3.906, 3.533], [7.763, 6.503, 3.398], [8.109, 7.671, 8.961], [10.762, 0.064, 0.774], [8.474, 8.853, 3.104], [3.984, 4.765, 9.13], [4.847, 5.054, 4.428], [1.535, 2.726, 9.261], [9.964, 2.034, 10.339], [0.163, 5.102, 10.492], [5.302, 6.994, 9.785], [8.073, 7.464, 5.865], [10.005, 9.176, 5.328], [5.196, 1.408, 4.914], [8.419, 3.992, 5.883], [1.732, 8.978, 6.42], [4.713, 0.886, 7.846], [7.587, 10.03, 5.919], [1.439, 5.205, 7.998], [6.039, 9.821, 3.441], [10.729, 0.211, 3.876], [0.319, 6.635, 5.521], [2.001, 5.876, 3.591], [6.746, 6.599, 1.062], [7.802, 1.774, 7.935], [6.221, 3.978, 1.082], [4.69, 9.747, 9.557], [10.735, 7.541, 8.369], [8.331, 9.582, 10.767], [5.066, 9.972, 5.939], [2.403, 6.468, 0.148], [6.43, 5.435, 7.359], [2.329, 0.369, 4.553], [0.924, 4.036, 5.279], [5.871, 9.215, 0.891], [9.891, 3.568, 8.223], [5.699, 7.551, 4.715], [8.485, 4.998, 9.594], [2.497, 0.929, 0.259], [0.884, 2.241, 2.085], [0.18, 8.163, 0.166], [5.823, 2.999, 6.878], [2.73, 2.79, 3.669], [5.651, 8.159, 7.528], [9.306, 6.669, 1.118], [9.783, 2.664, 3.736]], "Si": [[8.416, 3.03, 4.546], [6.249, 2.732, 0.031], [0.724, 5.416, 4.494]], "Y": [[0.669, 6.459, 1.695], [4.742, 5.74, 0.624], [4.13, 3.235, 5.232], [9.142, 9.01, 7.456], [3.663, 9.722, 7.634], [6.824, 5.55, 5.155]]}}, "structure_relaxed_by_dft": {"cubic_cell_side_angstrom": 10.812, "positions_angstrom": {"Al": [[6.376, 8.633, 5.943], [9.761, 3.824, 10.086]], "Hf": [[7.742, 3.853, 7.887], [2.086, 4.687, 9.883], [0.94, 1.944, 4.323], [1.516, 7.082, 7.169], [8.704, 10.596, 4.233], [4.355, 10.59, 4.075], [6.46, 8.669, 9.769], [3.797, 6.803, 4.238], [6.345, 8.046, 2.572], [2.873, 2.291, 1.707], [4.52, 2.754, 8.45], [9.651, 9.338, 1.382], [9.786, 1.871, 1.634], [6.345, 0.866, 6.585], [9.533, 6.747, 9.88], [0.855, 0.792, 9.868], [4.758, 6.399, 7.96], [0.883, 3.288, 7.298], [4.295, 10.546, 0.511], [9.392, 7.417, 4.288], [8.384, 0.591, 9.517], [1.203, 9.482, 4.524], [7.908, 5.164, 1.818], [2.071, 8.406, 10.241]], "O": [[3.377, 6.491, 6.278], [9.21, 3.779, 1.091], [7.195, 10.172, 8.473], [4.205, 0.808, 2.288], [3.036, 4.029, 0.792], [3.024, 3.075, 7.092], [10.069, 10.699, 8.716], [1.894, 10.081, 9.089], [4.815, 1.941, 10.644], [2.956, 9.17, 0.95], [7.455, 1.673, 0.228], [6.324, 3.425, 9.374], [4.566, 7.026, 2.383], [0.531, 1.671, 6.256], [0.205, 8.269, 2.991], [2.954, 7.643, 8.53], [10.25, 5.557, 3.461], [3.101, 8.758, 4.052], [7.865, 1.547, 5.011], [8.67, 0.352, 2.295], [7.499, 3.907, 3.525], [7.742, 6.494, 3.387], [8.102, 7.674, 8.942], [10.731, 0.079, 0.758], [8.461, 8.828, 3.08], [3.99, 4.759, 9.119], [4.847, 5.045, 4.406], [1.537, 2.724, 9.251], [9.955, 2.046, 10.319], [0.167, 5.113, 10.472], [5.277, 7.0, 9.783], [8.053, 7.458, 5.846], [9.985, 9.162, 5.303], [5.183, 1.398, 4.937], [8.409, 3.979, 5.882], [1.716, 8.965, 6.404], [4.706, 0.885, 7.857], [7.58, 10.016, 5.928], [1.453, 5.199, 7.984], [6.079, 9.826, 3.468], [10.701, 0.203, 3.861], [0.318, 6.631, 5.504], [1.996, 5.869, 3.577], [6.754, 6.625, 1.041], [7.804, 1.772, 7.94], [6.223, 3.984, 1.092], [4.669, 9.721, 9.55], [10.731, 7.524, 8.361], [8.325, 9.558, 10.76], [5.065, 9.952, 5.942], [2.413, 6.462, 0.134], [6.417, 5.426, 7.352], [2.328, 0.361, 4.536], [0.902, 4.028, 5.271], [5.869, 9.232, 0.904], [9.887, 3.585, 8.217], [5.689, 7.546, 4.705], [8.467, 5.002, 9.599], [2.488, 0.93, 0.26], [0.885, 2.232, 2.077], [0.189, 8.155, 0.155], [5.828, 2.997, 6.887], [2.722, 2.791, 3.673], [5.655, 8.143, 7.521], [9.305, 6.682, 1.123], [9.777, 2.657, 3.734]], "Si": [[8.406, 3.022, 4.54], [6.252, 2.729, 0.051], [0.712, 5.407, 4.477]], "Y": [[0.678, 6.439, 1.677], [4.731, 5.736, 0.623], [4.131, 3.229, 5.228], [9.145, 9.005, 7.448], [3.647, 9.718, 7.618], [6.814, 5.54, 5.153]]}}, "run_times": ["melt and quench on the learned potential PET-MAD-S 1.6 (with VASP's single points, to correct its pressure), 6 runs (99 to 101 atoms): 5,956 to 7,505 s each on 4 vCPUs (AMD EPYC).", "r²SCAN+rVV10 relaxation in VASP, 6 runs (99 to 101 atoms): 261 to 646 s each on 16 vCPUs (AMD EPYC, Intel Xeon).", "r²SCAN response to a field in VASP, 4 runs (99 to 101 atoms): 1,023 to 3,679 s each on 16 vCPUs (AMD EPYC, Intel Xeon).", "r²SCAN+rVV10 force constants in VASP, 4 runs (99 to 101 atoms): 654 to 1,252 s each on 16 vCPUs (AMD EPYC, Intel Xeon).", "r²SCAN+rVV10 elastic constants in VASP, 6 runs (99 to 101 atoms): 971 to 1,570 s each on 16 vCPUs (AMD EPYC, Intel Xeon).", "HSE06 levels in VASP, 4 runs (99 to 101 atoms): 232 to 386 s each on 16 vCPUs (AMD EPYC, Intel Xeon).", "r²SCAN optical spectrum in VASP, 4 runs (99 to 101 atoms): 630 to 951 s each on 16 vCPUs (AMD EPYC, Intel Xeon)."]}